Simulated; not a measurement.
{"formula": "Li4Co3Fe(PO4)4", "space_group": "Pm", "property": "magnetic ground state among collinear orders", "method": {"name": "r²SCAN+U (U = 2.3 eV on Co and 2.5 eV on Fe)", "program": "dft", "known_error": "On oxides and halides with a U in our tests, it told rightly whether a magnet has a net moment or is an antiferromagnet in 158 of 184, missed measured ordered moments by 0.3 μB on average, and gave an order to 10 of 11 that really have none. Its competing phases and elements may have used any of our builds. Put on one zero, their energies agreed within 0.13 meV per atom in nine of ten, but about one magnetic run in fifty ended in another state."}, "notes": ["The moments are spins alone, and a site's is that within a sphere whose radius is about 0.4 of its atom's shortest bond.", "A label such as Co1 counts that element's sites, in the structure's order.", "In our tests on oxides, the gap in r²SCAN with a U missed measured ones by 0.5 eV on average, and was about as often too wide as too narrow."], "caution": "Some of these results are doubtful; see the notes after them.", "structure": {"cell": {"a": 4.7, "b": 5.948, "c": 10.211, "beta": 90.08}, "sites": [["Li", "2c", 0, 0.2509, 0], ["Li", "2c", 0.5008, 0.2506, 0.4963], ["Co", "1a", 0.0202, 0, 0.7163], ["Co", "1a", 0.4794, 0, 0.2179], ["Co", "1b", 0.9798, 0.5, 0.2803], ["Fe", "1b", 0.5289, 0.5, 0.7786], ["P", "1a", 0.5825, 0, 0.9045], ["P", "1a", 0.9169, 0, 0.4033], ["P", "1b", 0.0859, 0.5, 0.5917], ["P", "1b", 0.4162, 0.5, 0.0949], ["O", "1a", 0.2404, 0, 0.4004], ["O", "1a", 0.2591, 0, 0.9005], ["O", "1a", 0.706, 0, 0.0444], ["O", "1a", 0.793, 0, 0.5432], ["O", "1b", 0.2118, 0.5, 0.4521], ["O", "1b", 0.2921, 0.5, 0.9551], ["O", "1b", 0.74, 0.5, 0.0978], ["O", "1b", 0.7619, 0.5, 0.592], ["O", "2c", 0.2199, 0.2938, 0.663], ["O", "2c", 0.2792, 0.2945, 0.166], ["O", "2c", 0.7202, 0.2043, 0.8331], ["O", "2c", 0.7793, 0.2052, 0.3322]], "relaxed_in": "r²SCAN+U (U = 2.3 eV on Co and 2.5 eV on Fe)", "starting_structure": "a calculated one from the Materials Project"}, "values": {"magnetic_order": "ferrimagnetic", "kind_of_order_is_decided_in_this_method": true, "net_moment_μB_per_formula_unit": 1.0, "magnetisation_T": 0.041, "site_moments_μB": {"Co1": -2.62, "Co2": -2.62, "Co3": 2.62, "Fe": 3.45}, "list_of_orders": [{"order": "the ground state's order (spins opposed in all of the Co1–Fe pairs at 3.82 Å, all of the Co2–Co3 pairs at 3.84 Å, all of the Co1–Co3 pairs at 5.36 Å, all of the Co2–Fe pairs at 5.39 Å and none of the Co1–Co2 pairs at 5.53 Å)", "energy_meV_per_magnetic_atom": -9.3}, {"order": "spins opposed in all of the Co1–Fe pairs at 3.82 Å, all of the Co2–Co3 pairs at 3.84 Å, all of the Co1–Co3 pairs at 5.36 Å, none of the Co2–Fe pairs at 5.39 Å and none of the Co1–Co2 pairs at 5.53 Å", "energy_meV_per_magnetic_atom": -8.1}, {"order": "spins opposed in all of the Co1–Fe pairs at 3.82 Å, all of the Co2–Co3 pairs at 3.84 Å, none of the Co1–Co3 pairs at 5.36 Å, all of the Co2–Fe pairs at 5.39 Å and all of the Co1–Co2 pairs at 5.53 Å", "energy_meV_per_magnetic_atom": -7.9}, {"order": "Co opposed to Fe (spins opposed in all of the Co1–Fe pairs at 3.82 Å, none of the Co2–Co3 pairs at 3.84 Å, none of the Co1–Co3 pairs at 5.36 Å, all of the Co2–Fe pairs at 5.39 Å and none of the Co1–Co2 pairs at 5.53 Å)", "energy_meV_per_magnetic_atom": -4.9}, {"order": "parallel spins", "energy_meV_per_magnetic_atom": 0}]}, "ground_state": {"method": "r²SCAN+U", "program": "dft", "energy_above_hull_meV_per_atom": 1}, "notes_on_the_results": {"notes": ["By their coarse meshes of k-points, the list's energies can be several meV off.", "Spins are opposed in all of the Co1–Fe pairs at 3.82 Å and in all of the Co2–Co3 pairs at 3.84 Å.", "This is the lowest state found from 37 collinear starts. The list's distances and energies, per Co or Fe atom, are from rougher runs with fewer k-points, on the structure relaxed from parallel spins. With the full k-points, and relaxed only where that promised a gain, this state lies 9.3 meV per Co or Fe atom below parallel spins. Relaxing this order promised next to no gain, so its structure is the one to which the parallel start relaxed. The list leaves out further states, from −7.0 up.", "The electrons with a U may settle in several states, and this is the lowest that a search found in this cell."]}}